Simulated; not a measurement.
{"formula": "Sr2ScBi2", "space_group": "Ibam", "property": "electric field gradients and quadrupole couplings", "method": {"name": "r²SCAN+rVV10", "program": "dft", "known_error": "In our tests on 74 crystals, none a known magnet or with a U, 83 quadrupole couplings lay typically 10% from the measured ones, but small ones can be far off, and in four salts with nearly degenerate d orbitals Fe's Mössbauer splittings were mostly 1.6 to 3 times too large."}, "notes": ["The gradients are for atoms at rest. Vzz is the tensor's principal value of largest size. A coupling is the size of eQVzz/h, for the isotope's tabulated quadrupole moment Q (Stone, IAEA, INDC(NDS)-0833, 2021, and for Bi arXiv:2503.19488). The gradients are calculated with harder PAW data than usual, which can change the gradients at elements other than Bi by about a tenth.", "Spin–orbit coupling is left out, which can move the gradients at and beside Bi. In our tests it moved some heavy elements' by next to nothing, and Bi's in Bi₂Se₃ by over half.", "The gradients are those of the magnetic state, whose order, uneven filling of the orbitals or slight distortion can give a site a gradient or an asymmetry that the structure's symmetry forbids. Where it makes a site's atoms differ, the largest is given. An NQR line leaves out the hyperfine field of that order, which would split it.", "The remaining notes are on the crystal's structure and ground state.", "Without spin–orbit coupling, the gap in r²SCAN+rVV10 of a compound of Pb, Bi or Po can be far wider than the real one, as it is in PbTe and Bi₂Te₃.", "r²SCAN+rVV10 can choose the wrong magnetic order, or give one to a crystal that really has none."], "structure": {"cell": {"a": 7.643, "b": 13.95, "c": 6.801}, "sites": [["Sr", "8j", 0.1767, 0.3546, 0], ["Sc", "4a", 0, 0, 0.25], ["Bi", "8j", 0.2351, 0.1151, 0]], "relaxed_in": "r²SCAN+rVV10", "starting_structure": "a calculated one from the Alexandria database"}, "values": {"sites": {"Sr": {"Vzz_1e21_V_per_m2": 1.87, "asymmetry": 0.1, "isotope": "87Sr", "quadrupole_coupling_size_MHz": 13.8, "highest_NQR_line_MHz": 2.29}, "Sc": {"Vzz_1e21_V_per_m2": -3.15, "asymmetry": 0.61, "isotope": "45Sc", "quadrupole_coupling_size_MHz": 16.8, "highest_NQR_line_MHz": 3.45}, "Bi": {"Vzz_1e21_V_per_m2": 19.7, "asymmetry": 0.17, "Vzz_axis": "at 86° to its shortest bond (to Sc)", "isotope": "209Bi", "quadrupole_coupling_size_MHz": 201, "highest_NQR_line_MHz": 33.4}}}, "ground_state": {"method": "r²SCAN+rVV10", "program": "dft", "energy_above_hull_meV_per_atom": 62, "magnetic_order": "antiferromagnetic"}, "notes_on_the_results": {"notes": ["By Löwdin's projections, Bi's p orbital along the axis of Vzz holds 1.34 electrons, and the two across it 1.36 each on average. These counts move charge from anions to cations, so they compare only between sites with like neighbours, and to about 0.03 electron. In our tests an imbalance of under 0.2 electron followed the gradient poorly."]}, "run_times": {"this_property": ["r²SCAN+rVV10 single point with electric field gradients (20 atoms, 60 k-points, spin-polarised, 800 eV cutoff): 88 s on 16 vCPUs (AMD EPYC).", "r²SCAN+rVV10 single point (20 atoms, 60 k-points, spin-polarised): 61 s on 16 vCPUs (AMD EPYC).", "Together these used 40 vCPU-minutes."]}}